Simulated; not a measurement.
{"step": "Al(acac)I2* → AlI2* + acac*", "abbreviations": {"acac": "acetylacetonate, C5H7O2"}, "face": "NiAl(100)", "about": "Part of a network of reactions for the thermal atomic layer deposition of NiAl on itself. The slab was cut from the crystal at rev-vdW-DF2's lattice (a = 2.881 Å), and is 8.6 Å thick, with its lowest 57% of atoms held and Al outermost. In rev-vdW-DF2 its surface energy is 26% above that of the lowest face that was tried, (110), at chemical potentials midway between those of the film's equilibria with its two neighbouring solids. In rev-vdW-DF2's tests of this slab with Cl, CO and an adatom, a finer k-mesh than the energies' moved an energy of adsorption by up to 0.02 eV (1.4%), a wider cell (where the site was the same) by 0.007 eV (0.4%), and more held layers by 0.03 eV (1.9%), where the percentages are of those energies' mean size.", "method": "Plane-wave PAW DFT in our DFT code. rev-vdW-DF2 made the structures and vibrations, from starts that learned potentials proposed, and r²SCAN+rVV10, optB88-vdW and RPBE are single points on those structures. optB88-vdW is close kin to rev-vdW-DF2, so their agreement shows little, and RPBE has no dispersion, so it binds large fragments too weakly. A star marks what is adsorbed. Each fragment is alone in its cell on a clean face, where a film that grows is crowded and rough. Energies are electronic, with no zero-point energy unless they say so. The slab is Al72Ni54, with its lowest 72 atoms held, in a cell of 1.49 nm² by 27.5 Å, with a dipole correction. Its k-mesh is 2×2 shifted for structures and 3×3 shifted for energies, which are extrapolated from a Gaussian smearing of 0.2 eV. Each energy had a search for lower electronic states. rev-vdW-DF2's also tested for a magnet, and the other methods have spin only where it found one. Wavenumbers are with the slab held still, so by the reduced mass the stretch of a bond to one of its atoms is too low, by up to about half where that atom is much the lighter. Reactants and products are each at their lowest found, and apart, from runs that aren't among those timed here. Free molecules and solids were relaxed in rev-vdW-DF2 too, in cells and meshes of their own, and each method has one cutoff for them and the slab. Atoms count as bonded within 1.22 times the sum of their covalent radii plus 0.1 Å, and hollows of different stacking aren't told apart.", "search": "The learned potential PET-MAD began 64 scans, and refined the lowest. Another learned potential climbed from 32 copies of the lowest tops. DFT tried 2 of the lowest paths, and a lower one may exist. Moves between sites and conformers are taken to be faster than the step. One calculator jumped between all these structures, which is the likely cause of any warning on its trajectory's energy.", "known_errors": ["Against 15 barriers of small molecules on Ru, Rh, Ir and NiAl, derived from measurements (three are those of functionals that match molecular beams, one of them RPBE), the mean absolute error was 0.41 eV (46% of the mean size) in rev-vdW-DF2, 0.50 (55%) in r²SCAN+rVV10, 0.35 (39%) in optB88-vdW and 0.16 (18%) in RPBE. On average rev-vdW-DF2 put the 7 from the gas 0.56 eV (77%) too low, the 5 splittings on the surface 0.29 eV (31%) too low and the 3 recombinations 0.28 eV (22%) too high. In rev-vdW-DF2, 29 differences between them of over 0.2 eV (0.87 on average) were 58% off, and 86% had the right sign. So rev-vdW-DF2 missed our pass mark (0.2 eV and 25%, with differences under 50% off and 85% right in sign). RPBE met it. Trends between faces are barely tested. No measured case had a halogen, a precursor or a large ligand, or was on Mo or a silicide.", "In all 26 whole reactions that were checked against tabulated enthalpies (of metal halides, carbonyls and RuO₄), all four methods put the way from the gaseous precursor to the film too far uphill, by a mean 1.6 to 1.9 eV a molecule (47% to 57% of the mean size). Their spread doesn't show this error, and how it's shared among the steps is unknown.", "A random 162 steps were searched again on PET-MAD alone, about three times as hard and from another seed. In rev-vdW-DF2 its top was over 0.1 eV lower (about 14% of a typical barrier) in 24, and that much higher in 11. Only 10 of the lower ones were converged saddles that lead to the products, and those were at most 0.5 eV lower.", "As a test of the program alone, VASP made r²SCAN+rVV10 single points on the same structures for 1099 steps of smaller fragments without spin. Its barriers differed from our DFT code's by a mean 0.004 eV (0.6% of their mean size), and by at most 0.03."], "outcome": "On the lowest proposed path DFT couldn't converge this step's saddle, so the barrier is only an estimate, which may be too high or too low. The top is no stationary point: DFT relaxed it with its reacting coordinates held where PET-MAD's path was highest, and with springs on any other bond within the adsorbate that was about to part. ", "in_rev-vdW-DF2": {"apart": {"Al(acac)I2*": "Al to 2 Al; C to 1 Al (×2); O to 1 Al (×2); I to 2 Al", "AlI2*": "Al to 2 Al; I to 1 Al (×2)", "acac*": "C to 1 Al (×3); O to 2 Al (×2)"}, "at_the_top": {"bonds_to_the_slab_Å": {"Al1–Al(s)": [2.7], "C6–Al(s)": [2.13], "O7–Al(s)": [1.81, 2.03], "C8–Al(s)": [2.19], "O15–Al(s)": [1.91], "I16–Al(s)": [2.68], "I17–Al(s)": [2.67]}, "own_bonds_Å": {"C2–C6": 1.52, "C6–O7": 1.48, "C6–C8": 1.53, "C8–C10": 1.42, "C10–C11": 1.5, "C10–O15": 1.31, "Al1–I16": 3.12, "Al1–I17": 3.12}, "bader_charge_e": -3.5, "bader_charges_e": {"Al1": 0.43, "C2": 0.03, "C6": -0.13, "O7": -1.39, "C8": -0.45, "C10": 0.67, "C11": 0.01, "O15": -1.33, "I16": -0.72, "I17": -0.72}, "work_function_eV": {"clean": 4.24, "with_it": 3.99}, "largest_move_of_a_slab_atom_Å": 0.26, "wavenumbers_cm-1": "22 26 31 43 57 75 83 101 105 114 120 140 148 179 192 235 254 268 280 350 422 484 507 545 582 708 756 836 906 923 977 992 1000 1059 1092 1181 1338 1343 1348 1380 1415 1418 1424 1427 2900 2920 2967 2989 2998 3009 3035", "structure_Å": "Al1 0.00 0.00 2.62; C2 4.83 0.87 3.02; H3 5.63 1.48 3.44; H4 4.02 0.77 3.77; H5 5.24 -0.14 2.82; C6 4.30 1.49 1.73; O7 3.20 0.60 1.26; C8 3.67 2.86 2.02; H9 4.35 3.50 2.60; C10 2.31 2.99 2.42; C11 1.91 3.98 3.47; H12 2.64 4.80 3.53; H13 1.92 3.46 4.44; H14 0.90 4.37 3.29; O15 1.34 2.30 1.87; I16 -2.65 1.64 2.72; I17 1.70 -2.62 2.67; Al(s) -0.41 -0.42 -0.01; Al(s) 5.63 1.62 0.09; Al(s) 1.72 1.48 0.18; Al(s) 3.67 -0.47 -0.13; Al(s) 3.64 3.70 0.00; Al(s) -2.43 1.63 0.06; Al(s) 1.59 -2.45 0.00"}}, "notes": ["Whatever has over nine atoms other than H is in a wider cell than the rest. Each energy is taken against its own cell's clean slab.", "No barrier was sought between the gas and its adsorbed state."], "run_times": ["a search for a fragment's poses with the learned potential PET-MAD (143 atoms): 949 s on 16 vCPUs (Intel Xeon).", "a search for a step's saddles with the learned potential PET-MAD (143 atoms): 7,485 s on 16 vCPUs (Intel Xeon).", "rev-vdW-DF2 search for a saddle and its ends in our DFT code, with the learned potential PET-MAD choosing the steps (143 atoms): 7,692 s on 16 vCPUs (AMD EPYC).", "rev-vdW-DF2 relaxation of a slab in our DFT code (126 atoms): 69 s on 16 vCPUs (Intel Xeon).", "rev-vdW-DF2 single point on a slab in our DFT code, with a search for lower electronic states, 3 runs (126 to 143 atoms): 41 to 721 s each on 16 vCPUs (AMD EPYC).", "r²SCAN+rVV10 single point on a slab in our DFT code, with a search for lower electronic states, 2 runs (126 to 143 atoms): 311 to 867 s each on 16 vCPUs (Intel Xeon).", "optB88-vdW single point on a slab in our DFT code, with a search for lower electronic states, 2 runs (126 to 143 atoms): 259 to 492 s each on 16 vCPUs (Intel Xeon).", "RPBE single point on a slab in our DFT code, with a search for lower electronic states, 2 runs (126 to 143 atoms): 173 to 196 s each on 16 vCPUs (Intel Xeon).", "searches for saddles and their ends with a learned potential, and not DFT (143 atoms): 13 s on one shared H100.", "rev-vdW-DF2 force constants of an adsorbate by finite differences in our DFT code, 3 runs (143 atoms): 904 to 1,200 s each on 16 vCPUs (AMD EPYC)."]}